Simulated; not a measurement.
{"formula": "K3La3CeS8", "space_group": "R-3m", "property": "effective masses", "method": {"name": "r²SCAN+rVV10 without spin–orbit coupling or phonons, as the bare bands' conductivity masses, averaged over each edge's carriers at 300 K", "program": "The DFT code and BoltzTraP2 26.3.1"}, "notes": ["A carrier's mass is the harmonic mean over directions.", "The distance to the next band is the least at one k-point, among the states within 0.1 eV of the edge.", "A density-of-states mass gives the effective density of states at 300 K, and can lie under the conductivity mass where a band isn't parabolic.", "Values are capped at 50 mₑ. A heavier mass is only rough, and the interpolation's noise can make it far too light.", "Coordinates of k are in the reciprocal axes of the conventional cell.", "The remaining notes are on the crystal's structure and ground state.", "r²SCAN leaves the 4f electron of trivalent Ce at the Fermi level, which can make an insulator a metal. A partly filled 4f shell has several states in r²SCAN, and a calculation can end in one that is up to 0.1 eV per atom above the lowest.", "The gap in r²SCAN+rVV10 is typically 20 to 30% too narrow, by our tests."], "caution": "Some of these results are doubtful; see the notes after them.", "structure": {"cell": {"a": 8.463, "c": 21.867}, "sites": [["K", "9d", 0.5, 0, 0.5], ["La", "9e", 0.5, 0, 0], ["Ce", "3a", 0, 0, 0], ["S", "6c", 0, 0, 0.2628], ["S", "18h", 0.1584, 0.8416, 0.0669]], "relaxed_in": "r²SCAN+rVV10", "starting_structure": "a calculated one from the Alexandria database"}, "values": {"electron_mass_mₑ": "over 50", "electron_masses_by_direction_mₑ": {"in the ab plane": "over 50", "along c": "over 50"}, "electron_density_of_states_mass_mₑ": 30, "effective_density_of_conduction_states_at_300_K_per_cm3": 4.1e+21, "conduction_bottom_at": "zone-boundary point k = (0, 0.5, 1)", "distance_to_the_next_conduction_band_eV": 0.15, "hole_mass_mₑ": 3.8, "hole_masses_by_direction_mₑ": {"in the ab plane": 2.8, "along c": 14}, "hole_density_of_states_mass_mₑ": 13, "effective_density_of_valence_states_at_300_K_per_cm3": 1.1e+21, "valence_top_at": "zone-boundary point k = (0, 0.5, 1)", "distance_to_the_next_valence_band_eV": 0.0}, "ground_state": {"method": "r²SCAN+rVV10", "program": "dft", "energy_above_hull_meV_per_atom": 39, "magnetic_order": "none"}, "notes_on_the_results": {"notes": ["Electrons, whose edge lies at the zone-boundary point k = (0, 0.5, 1): 4000 mₑ in the ab plane and 8500 along c, with a harmonic mean of 4800. Their density-of-states mass, with all bands and valleys, is 30.0 mₑ. At the edge's own wavevector, the next band lies 0.15 eV higher. Among the states within 0.1 eV of the edge, that vertical distance is no smaller.", "HSE06 puts the conduction bottom at zone-boundary point k = (0, 0, 1.5), so the electrons' masses may differ from these.", "With spin–orbit coupling the valence top is at Γ, so the holes' masses may differ from these.", "The conduction band may be cerium's 4f, which r²SCAN misplaces.", "The remaining notes are on the crystal's structure and ground state.", "Its Ce comes out tetravalent, with no moment, which is doubtful in a compound without N, O, F or Cl: in our tests Ce was trivalent in all 30 such compounds that had a gap and a measured structure, though most of their formulas ask for that. So the real crystal, if it exists, may have moments on Ce, and then a narrower gap or none, whatever the method's usual error."], "on_the_method": {"known_error": "We have no test on bands as narrow as its electrons' and holes', whose masses depend strongly on the functional, and whose real carriers often hop as small polarons."}}, "run_times": {"this_property": ["r²SCAN+rVV10 single point with band energies, 6 runs (15 atoms, 3×3×3 k-mesh): from 4 s (bands at 19 k-points) to 52 s (bands at 320 k-points) on 16 vCPUs, summing to 2.2 min.", "r²SCAN+rVV10 single point with band energies (15 atoms, 3×3×3 k-mesh, bands at 2 k-points): 13 s on 4 vCPUs (Intel Xeon).", "BoltzTraP2, band interpolation and Boltzmann transport (15 atoms, 16 bands, 418 irreducible k-points): 10 s on 4 vCPUs (AMD EPYC).", "Together these used 37 vCPU-minutes."]}}